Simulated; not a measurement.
{"material": "amorphous SiO₂/largely crystalline HfO₂ with an oxide layer of 50% Lu and 50% Pa", "family": "dipole layers between amorphous silica and largely crystalline hafnia", "design": {"dopant": "Lu", "codopant": "Pa", "share": 50}, "added_cations_1e14_per_cm2": {"Lu": 3.63, "Pa": 3.63}, "method": "Learned potentials made this structure. NEP89 quenched the two films, and PET-MAD relaxed them, and then, with every mass set to 25 u, melted the middle of the stack at 5000 K, held it at 3200 K for 4.5 ps, cooled it to 1400 K in 9 ps and then to 100 K, and relaxed it. r²SCAN at 500 eV (PAW, Γ point, dipole correction) then relaxed it for up to 12 steps, towards 0.12 eV/Å. Atoms tagged 0 stayed where the potentials put them, and those tagged 2 moved as one body. The undoped stacks' and crystalline oxides' values were calculated beforehand in the DFT code, with the same PAW files. A threshold shift is the vacuum step of a blank, which is the same stack with a layer of HfO₂, less this stack's.", "check_against_measurements": "This method missed its check: for six elements, differences between mean shifts were 0.32 V off, where 0.25 was allowed and predicting no change gives 0.44. That supports a large change's direction, and not its size. The other quantities are unchecked. No measured shift was compared for Lu. No measured shift was compared for Pa.", "limits": "There is no silicon channel, gate metal or fixed charge, and the layer was put at the interface by hand. The potentials have no explicit long-range electrostatics. PET-MAD's energies favour large dipoles more than r²SCAN's do, so it probably exaggerates differences between layers. The slab's free faces can set its gap. The melt's height is fixed by an assumed volume for each oxide, which the added thickness mostly repeats.", "note": "This is one small glass. Its step scatters from glass to glass by 0.6 to 1.2 V, depending on the layer, so only the mean of many is a prediction. A state's shares are as the DFT code divides it among the atoms, and another division would give other shares.", "zero_of_the_shifts": "The blank only adds HfO₂ to HfO₂, which should shift nothing, yet its vacuum step lies 0.26 ± 0.05 V from that of the stack with no layer, for an unknown cause. So the zero of these shifts is unsure by about that much, and those from the blank were mostly more negative than the measured ones.", "threshold_shift_of_all_cells_V": {"mean": 0.011, "standard_error": 0.061, "cells": 128, "mean_from_the_stack_with_no_layer": 0.276}, "r2SCAN": {"vacuum_step_hafnia_less_silica_eV": -1.199, "slab_gap_eV": 3.359, "highest_filled_state_shares": {"Si": 0.0, "O": 0.86, "Hf": 0.01, "Pa": 0.09, "Lu": 0.03}, "lowest_empty_state_shares": {"Si": 0.0, "O": 0.1, "Hf": 0.0, "Pa": 0.89, "Lu": 0.0}, "threshold_shift_V": -0.197, "largest_force_left_eV_per_angstrom": 0.849, "dopants": {"Lu": {"effective_coordination_number": 5.59, "oxygen_bond_angstrom": 2.206, "share_of_its_oxygens_on_Si": 0.15, "share_of_its_oxygens_on_Hf": 0.8}, "Pa": {"effective_coordination_number": 5.06, "oxygen_bond_angstrom": 2.154, "share_of_its_oxygens_on_Si": 0.15, "share_of_its_oxygens_on_Hf": 0.7}}, "Si_O_Si_bridges": 44, "oxygens_on_one_Si": 8, "O_O_bonds": 0}, "structure_from_the_learned_potentials": {"cell_angstrom": [10.5, 10.5, 29.0], "elements": "Si O O Si O O O O O O O O O O Si O O O O Si O Si O Si O O O Si O O Si O Si Si O O O O O Si O O Si Si Si Si Si O O O O O O Si Si O O O Si Si Si Si O O O O O O Si Si O O O O Hf O O Hf Hf O O Hf O O O O O Hf Hf O O Hf Hf O O Hf O O O O O Hf O O O Hf Hf Hf O O Hf O O O Hf O O O O O O O O Hf O Hf Hf Hf Hf O O O O O O O O Hf Hf Hf Hf O O O Pa O O Lu O Pa O O O Lu Lu O Pa O O O O O O O O O Lu Pa", "tags": "100111110011010010000000101011011001100100010100000110010011110011111001221221222221111112221121211121212221121212221122112211212111221212221111111111111111111111111111", "positions_angstrom": [[5.417, 5.046, 9.718], [6.033, 1.217, 6.132], [3.886, 8.082, 8.448], [0.042, 6.09, 15.033], [0.633, 1.29, 12.145], [9.3, 9.9, 16.425], [10.228, 0.228, 9.74], [4.089, 4.213, 10.145], [4.447, 2.524, 7.859], [1.002, 2.716, 5.095], [3.562, 2.938, 12.431], [9.095, 10.255, 12.073], [8.086, 0.843, 7.818], [1.513, 7.844, 9.597], [3.244, 1.565, 8.388], [6.092, 9.52, 7.664], [1.558, 3.997, 11.195], [9.304, 9.105, 7.867], [6.905, 5.936, 5.861], [1.547, 9.244, 5.699], [5.449, 5.414, 8.111], [9.769, 4.477, 8.328], [0.288, 3.91, 7.228], [2.596, 6.413, 5.822], [3.591, 5.189, 17.998], [10.462, 9.365, 5.42], [7.745, 10.096, 9.965], [6.982, 0.121, 6.834], [8.641, 3.07, 16.509], [5.275, 6.435, 10.548], [2.14, 1.703, 5.71], [9.37, 4.191, 11.481], [4.538, 6.785, 11.968], [4.805, 9.402, 8.635], [7.857, 9.764, 5.766], [8.925, 3.307, 9.077], [3.006, 7.336, 11.723], [8.753, 5.523, 7.638], [1.642, 5.239, 5.224], [3.023, 3.261, 10.956], [5.622, 3.816, 5.96], [9.032, 7.354, 5.803], [8.516, 5.862, 6.074], [7.734, 0.38, 11.388], [4.952, 2.414, 6.308], [0.088, 0.039, 11.346], [9.152, 8.893, 6.232], [4.192, 6.049, 5.803], [2.104, 0.169, 5.158], [2.278, 7.878, 5.117], [9.487, 4.816, 5.213], [2.838, 1.996, 9.903], [8.574, 10.143, 20.09], [5.515, 5.344, 6.475], [2.284, 7.912, 8.199], [4.991, 9.558, 10.261], [2.138, 6.531, 7.377], [2.01, 1.713, 7.346], [8.903, 10.338, 8.843], [1.51, 7.692, 11.207], [0.286, 4.975, 11.001], [8.19, 3.46, 10.517], [3.814, 0.082, 8.226], [1.738, 9.137, 7.303], [0.101, 5.277, 9.432], [7.815, 8.884, 14.21], [6.797, 4.278, 10.263], [0.885, 9.131, 11.721], [5.052, 9.681, 11.889], [0.465, 4.179, 5.638], [3.65, 2.209, 5.361], [5.347, 8.142, 12.501], [7.298, 10.111, 23.838], [2.05, 3.1, 23.856], [7.376, 8.552, 19.79], [2.05, 10.104, 23.843], [4.494, 6.597, 23.905], [2.295, 8.342, 19.686], [5.923, 3.1, 22.364], [9.738, 3.104, 23.902], [7.298, 3.107, 23.832], [0.678, 10.105, 22.372], [9.739, 6.607, 23.895], [8.701, 1.16, 18.173], [3.514, 7.98, 17.974], [3.342, 2.989, 19.269], [0.996, 3.143, 20.279], [4.597, 3.809, 14.059], [7.371, 4.622, 19.846], [2.05, 6.607, 23.854], [4.494, 3.095, 23.9], [0.68, 3.106, 22.381], [2.256, 4.808, 19.682], [5.916, 3.915, 15.634], [10.063, 4.855, 22.086], [4.91, 6.637, 18.66], [2.086, 8.352, 21.892], [0.905, 4.779, 18.216], [1.466, 9.467, 15.074], [4.014, 9.68, 16.043], [7.335, 8.354, 21.887], [10.347, 6.539, 18.087], [10.061, 8.356, 22.08], [8.613, 3.02, 19.956], [2.089, 4.857, 21.899], [8.593, 8.355, 23.469], [3.342, 1.347, 23.477], [7.377, 1.356, 19.764], [0.849, 1.311, 18.277], [7.336, 4.862, 21.883], [2.154, 1.348, 19.714], [4.493, 10.097, 23.902], [6.056, 10.19, 20.155], [9.739, 10.105, 23.895], [8.589, 1.355, 23.466], [7.333, 1.356, 21.88], [3.556, 6.624, 20.129], [5.999, 8.42, 18.238], [10.062, 1.358, 22.082], [4.806, 1.348, 22.08], [1.018, 9.99, 20.253], [10.477, 4.68, 14.28], [4.812, 4.851, 22.089], [3.342, 8.347, 23.478], [6.104, 3.093, 20.275], [2.52, 8.09, 16.182], [8.59, 4.855, 23.469], [4.939, 10.303, 17.849], [5.924, 10.101, 22.369], [0.952, 6.638, 20.076], [6.09, 1.528, 18.069], [6.4, 6.607, 20.202], [2.086, 1.36, 21.892], [4.81, 8.349, 22.087], [9.017, 1.143, 14.5], [7.3, 6.606, 23.848], [3.402, 10.234, 19.275], [0.68, 6.606, 22.377], [5.929, 6.601, 22.374], [3.345, 4.848, 23.482], [8.021, 1.099, 16.301], [1.374, 1.733, 14.846], [8.797, 5.176, 18.524], [4.042, 7.343, 15.151], [4.52, 3.313, 17.348], [1.044, 8.328, 17.989], [6.465, 10.262, 16.224], [7.654, 4.968, 16.53], [4.702, 5.573, 13.002], [3.167, 0.878, 14.669], [10.247, 7.409, 14.108], [3.702, 1.403, 17.023], [0.554, 6.441, 11.634], [10.07, 9.982, 18.543], [10.019, 3.064, 18.359], [9.423, 6.198, 16.244], [9.809, 9.449, 14.415], [6.16, 4.94, 18.178], [7.911, 2.005, 11.199], [1.341, 6.479, 15.958], [3.842, 10.224, 12.777], [3.32, 3.663, 15.476], [8.989, 7.902, 18.796], [6.64, 6.772, 15.863], [6.403, 0.053, 12.205], [4.945, 1.777, 14.344], [10.392, 2.628, 13.724], [5.881, 8.379, 15.048]]}, "structure_after_r2SCAN": {"cell_angstrom": [10.5, 10.5, 29.0], "elements": "Si O O Si O O O O O O O O O O Si O O O O Si O Si O Si O O O Si O O Si O Si Si O O O O O Si O O Si Si Si Si Si O O O O O O Si Si O O O Si Si Si Si O O O O O O Si Si O O O O Hf O O Hf Hf O O Hf O O O O O Hf Hf O O Hf Hf O O Hf O O O O O Hf O O O Hf Hf Hf O O Hf O O O Hf O O O O O O O O Hf O Hf Hf Hf Hf O O O O O O O O Hf Hf Hf Hf O O O Pa O O Lu O Pa O O O Lu Lu O Pa O O O O O O O O O Lu Pa", "tags": "100111110011010010000000101011011001100100010100000110010011110011111001221221222221111112221121211121212221121212221122112211212111221212221111111111111111111111111111", "positions_angstrom": [[5.41, 5.077, 9.713], [6.033, 1.217, 6.132], [3.886, 8.082, 8.448], [0.454, 6.23, 14.568], [0.767, 1.228, 12.101], [9.472, 10.073, 16.004], [10.288, 0.3, 9.624], [4.049, 4.293, 10.111], [4.447, 2.524, 7.859], [1.002, 2.716, 5.095], [3.608, 2.949, 12.367], [9.193, 10.26, 11.907], [8.086, 0.843, 7.818], [1.491, 7.854, 9.564], [3.244, 1.565, 8.388], [6.092, 9.52, 7.664], [1.548, 3.979, 11.157], [9.304, 9.105, 7.867], [6.905, 5.936, 5.861], [1.547, 9.244, 5.699], [5.449, 5.414, 8.111], [9.769, 4.477, 8.328], [0.288, 3.91, 7.228], [2.596, 6.413, 5.822], [3.818, 5.19, 17.607], [10.462, 9.365, 5.42], [7.786, 10.087, 9.924], [6.982, 0.121, 6.834], [9.091, 3.152, 15.825], [5.328, 6.496, 10.512], [2.14, 1.703, 5.71], [9.327, 4.214, 11.448], [4.586, 6.843, 11.921], [4.805, 9.402, 8.635], [7.857, 9.764, 5.766], [8.896, 3.308, 9.04], [3.058, 7.383, 11.668], [8.753, 5.523, 7.638], [1.642, 5.239, 5.224], [3.018, 3.295, 10.916], [5.622, 3.816, 5.96], [9.032, 7.354, 5.803], [8.516, 5.862, 6.074], [7.794, 0.399, 11.327], [4.952, 2.414, 6.308], [0.188, 0.081, 11.201], [9.152, 8.893, 6.232], [4.192, 6.049, 5.803], [2.104, 0.169, 5.158], [2.278, 7.878, 5.117], [9.487, 4.816, 5.213], [2.848, 2.011, 9.891], [8.726, 10.269, 19.585], [5.515, 5.344, 6.475], [2.284, 7.912, 8.199], [5.102, 9.51, 10.222], [2.138, 6.531, 7.377], [2.01, 1.713, 7.346], [8.931, 10.357, 8.808], [1.552, 7.697, 11.157], [0.276, 4.968, 11.029], [8.176, 3.485, 10.482], [3.814, 0.082, 8.226], [1.738, 9.137, 7.303], [0.092, 5.251, 9.447], [8.006, 8.927, 14.049], [6.763, 4.282, 10.268], [0.94, 9.157, 11.631], [5.125, 9.699, 11.822], [0.465, 4.179, 5.638], [3.65, 2.209, 5.361], [5.36, 8.195, 12.547], [7.436, 10.202, 23.359], [2.188, 3.191, 23.376], [7.542, 8.619, 19.302], [2.188, 10.196, 23.364], [4.631, 6.688, 23.426], [2.513, 8.486, 19.31], [6.06, 3.191, 21.885], [9.875, 3.195, 23.422], [7.435, 3.198, 23.353], [0.815, 10.196, 21.893], [9.877, 6.698, 23.416], [8.865, 1.351, 17.675], [3.887, 8.46, 17.714], [3.534, 3.094, 18.964], [1.13, 3.248, 19.811], [4.834, 3.81, 13.874], [7.496, 4.722, 19.371], [2.187, 6.698, 23.375], [4.631, 3.186, 23.42], [0.817, 3.197, 21.902], [2.506, 4.91, 19.258], [6.267, 3.757, 15.333], [10.2, 4.946, 21.607], [5.102, 6.75, 17.982], [2.224, 8.444, 21.413], [1.167, 4.905, 17.798], [1.736, 9.51, 14.786], [4.236, 9.678, 15.521], [7.472, 8.445, 21.408], [10.522, 6.599, 17.873], [10.198, 8.447, 21.601], [8.749, 3.127, 19.507], [2.227, 4.948, 21.42], [8.73, 8.446, 22.99], [3.48, 1.438, 22.998], [7.561, 1.461, 19.283], [1.024, 1.377, 17.839], [7.474, 4.954, 21.404], [2.363, 1.446, 19.253], [4.63, 10.188, 23.423], [6.206, 10.219, 19.558], [9.877, 10.196, 23.416], [8.727, 1.446, 22.987], [7.47, 1.447, 21.401], [3.707, 6.729, 19.542], [6.431, 8.379, 17.597], [10.199, 1.449, 21.603], [4.944, 1.439, 21.601], [1.135, 10.046, 19.774], [10.732, 4.853, 13.79], [4.949, 4.942, 21.61], [3.479, 8.438, 22.998], [6.237, 3.208, 19.759], [2.805, 8.159, 15.902], [8.727, 4.946, 22.99], [5.042, 10.316, 17.499], [6.061, 10.192, 21.89], [1.076, 6.745, 19.689], [6.24, 1.634, 17.648], [6.497, 6.697, 19.678], [2.224, 1.451, 21.413], [4.947, 8.44, 21.608], [9.029, 1.179, 14.058], [7.437, 6.697, 23.369], [3.579, 10.359, 19.139], [0.818, 6.697, 21.898], [6.066, 6.692, 21.895], [3.482, 4.939, 23.003], [8.099, 1.219, 15.848], [1.462, 1.825, 14.753], [9.003, 5.24, 18.08], [4.726, 7.117, 15.792], [4.804, 3.321, 17.11], [1.36, 8.278, 17.452], [6.633, 10.346, 15.944], [8.02, 4.99, 16.037], [4.775, 5.632, 12.931], [3.224, 0.899, 14.364], [10.401, 7.583, 13.81], [3.812, 1.36, 16.894], [0.606, 6.459, 11.573], [10.246, 10.101, 18.069], [10.29, 3.162, 17.988], [10.02, 6.22, 15.91], [10.041, 9.59, 14.092], [6.404, 5.01, 17.633], [7.9, 2.016, 11.128], [1.963, 6.631, 14.987], [3.84, 10.305, 12.506], [3.633, 3.697, 15.353], [9.194, 8.042, 18.36], [7.24, 6.542, 14.952], [6.485, 0.034, 12.166], [5.022, 1.739, 14.15], [10.487, 2.778, 13.76], [6.326, 8.288, 14.993]]}, "run_times": ["melt and quench of 2 cells with the learned potential PET-MAD, 64 runs (168 atoms): 2,762 to 5,632 s each on 4 vCPUs (AMD EPYC, Intel Xeon).", "r²SCAN relaxation, 128 runs (168 atoms): 359 to 2,607 s each on 16 vCPUs (AMD EPYC, Intel Xeon).", "HSE06 single point, 4 runs (168 atoms): 468 to 1,078 s each on 16 vCPUs (AMD EPYC, Intel Xeon)."]}